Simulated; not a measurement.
{"formula": "Rb2SrP2O7", "space_group": "C2/c", "property": "electric field gradients and quadrupole couplings", "method": {"name": "r²SCAN", "program": "dft", "known_error": "In our tests on 74 crystals, 83 quadrupole couplings of various elements lay typically 10% from the measured ones, and within 25% four times in five, though small ones can be far off."}, "notes": ["The gradients are for atoms at rest. Vzz is the tensor's principal value of largest size. A coupling is the size of eQVzz/h, for the isotope's tabulated quadrupole moment Q (Stone, IAEA, INDC(NDS)-0833, 2021). A site's number counts its element's sites in the structure's order.", "The remaining notes are on the crystal's structure and ground state.", "The gap in r²SCAN is typically 20 to 30% too narrow, by our tests."], "caution": "Some of these results are doubtful; see the notes after them.", "structure": {"cell": {"a": 10.293, "b": 5.884, "c": 13.477, "beta": 107.02}, "sites": [["Rb", "8f", 0.149, 0.2182, 0.6664], ["Sr", "4c", 0.25, 0.25, 0], ["P", "8f", 0.0268, 0.2743, 0.3648], ["O", "4e", 0, 0.1575, 0.25], ["O", "8f", 0.1007, 0.5023, 0.8643], ["O", "8f", 0.115, 0.3058, 0.1234], ["O", "8f", 0.1103, 0.0943, 0.4357]], "relaxed_in": "r²SCAN", "starting_structure": "a measured one from the Crystallography Open Database"}, "values": {"sites": {"Rb": {"Vzz_1e21_V_per_m2": -3.62, "asymmetry": 0.21, "Vzz_axis": "at 36° to its shortest bond (to O)", "isotope": "87Rb", "quadrupole_coupling_size_MHz": 11.7, "highest_NQR_line_MHz": 5.89}, "Sr": {"Vzz_1e21_V_per_m2": -2.33, "asymmetry": 0.96, "isotope": "87Sr", "quadrupole_coupling_size_MHz": 17.2, "highest_NQR_line_MHz": 2.64}, "P": {"Vzz_1e21_V_per_m2": 6.63, "asymmetry": 0.09}, "O1": {"Vzz_1e21_V_per_m2": 12.2, "asymmetry": 0.5, "isotope": "17O", "quadrupole_coupling_size_MHz": 7.55, "highest_NQR_line_MHz": 2.17}, "O2": {"Vzz_1e21_V_per_m2": 8.25, "asymmetry": 0.2, "isotope": "17O", "quadrupole_coupling_size_MHz": 5.1, "highest_NQR_line_MHz": 1.52}, "O3": {"Vzz_1e21_V_per_m2": 8.21, "asymmetry": 0.15, "isotope": "17O", "quadrupole_coupling_size_MHz": 5.08, "highest_NQR_line_MHz": 1.52}, "O4": {"Vzz_1e21_V_per_m2": 8.06, "asymmetry": 0.12, "isotope": "17O", "quadrupole_coupling_size_MHz": 4.99, "highest_NQR_line_MHz": 1.49}}}, "ground_state": {"method": "r²SCAN", "program": "dft", "energy_above_hull_meV_per_atom": 0, "magnetic_order": "none"}, "notes_on_the_results": {"notes": ["Where the asymmetry is near 1, Vzz's sign and axis say little."]}, "run_times": {"this_property": ["r²SCAN single point with electric field gradients (24 atoms, 120 k-points): 10 s on 16 vCPUs (AMD EPYC)."]}}